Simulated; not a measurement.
{"formula": "LiAlO2", "space_group": "P4_12_12", "property": "sound speeds, the Debye temperature, and rough estimates of the thermal conductivity", "method": {"name": "Christoffel's equation for sound, starting from the crystal as relaxed in rVV10", "program": "VASP 6.6.1", "run_in": "rVV10", "by_quantity": ["Debye temperature, longitudinal speed of sound, transverse speed of sound: rVV10, from the elastic constants"], "in_general": "The elastic constants, from strained cells in the ground state's own method, give the speeds and the Debye temperature. Cahill's model gives the conductivity of a glass, and Slack's formula a rough one for the crystal, with no scattering calculated and the anharmonicity guessed from Poisson's ratio. In our test on 51 measured crystals, with r²SCAN's elastic constants, Slack's was typically off by a factor of 2.6, either way. The ground state's own program gives the stresses. Our own scripts fit the elastic constants to them, and apply the published formulas."}, "values": {"longitudinal_sound_speed_of_a_polycrystal_in_km/s": 8.03, "shear_sound_speed_of_a_polycrystal_in_km/s": 4.49, "Debye_mean_of_the_sound_speeds_in_km/s": 4.98, "highest_sound_speed_in_any_direction_in_km/s": 8.39, "lowest_sound_speed_in_any_direction_in_km/s": 3.72, "acoustic_impedance_of_a_polycrystal_in_MRayl": 20.6, "Debye_temperature_from_the_elastic_constants_in_K": 673, "least_lattice_thermal_conductivity_at_300_K_by_Cahill's_model_in_W/(m_K)": 1.45, "lattice_thermal_conductivity_at_300_K_by_Slack's_formula_in_W/(m_K)": 7.1}, "structure": {"cell": {"a": 5.213, "c": 6.288}, "sites": [["Li", "4a", 0.1867, 0.1867, 0], ["Al", "4a", 0.8246, 0.8246, 0], ["O", "8b", 0.1653, 0.7927, 0.9797]], "relaxed_in": "rVV10", "starting_structure": "a measured one from the Crystallography Open Database"}, "notes_on_the_results": {"notes": ["Sound, from the elastic constants by VASP's rVV10: in a polycrystal 8.03 km/s lengthwise and 4.49 in shear, from a bulk modulus of 96.2 GPa, a shear modulus of 51.7 GPa and a density of 2.56 g/cm³. Its acoustic impedance is 20.6 MRayl.", "The three waves' speeds in km/s are 7.40, 4.93 and 4.84 along a; 8.25, 4.84 and 4.84 along c. Over all directions they range from 3.72 to 8.39.", "Debye temperature: 673 K, from a mean speed of 4.98 km/s, which is over the single crystal's directions and weights the slowest waves most.", "Cahill's model gives 1.45 W/(m K) at 300 K for the conductivity that its lattice would have as a glass, which is roughly the least that it could have.", "Slack's formula gives 7.1 W/(m K) at 300 K, for 16 atoms in the primitive cell and a Grüneisen parameter of 1.61, which is only guessed from Poisson's ratio, 0.27. No scattering of phonons was calculated."]}, "run_times": {"this_calculation": ["The learned potential PET-OMat, finite-difference Hessian to precondition DFT's relaxation, 5 runs (16 atoms): 10 to 12 s each on 4 vCPUs (Intel Xeon), summing to 56 s.", "VASP, rVV10 relaxation in a fixed cell for the elastic constants, 5 runs (16 atoms, 96 k-points): from 49 s (2 steps) to 2.0 min (3 steps) on 32 vCPUs, summing to 7.1 min.", "Together these used 3.8 vCPU-hours."]}}